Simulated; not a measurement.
{"formula": "Ba4PtTi2O10", "space_group": "Cmce", "property": "point defect", "of": {"defect": "Ba on Pt's site"}, "method": {"name": "r²SCAN supercell at one k-point, searched from several starting structures in PBEsol, corrected for its size, and set against HSE06's band edges", "program": "VASP 6.6.1, with our DFT code for the band edges and the permittivity, and pydefect 0.10.1 for the correction"}, "notes": ["Charges from 0 to −2 were calculated, in a supercell of 102 atoms whose images lie 11.0 Å apart. There, at one mean-value k-point, away from Γ, VASP relaxed nine defect structures with PBEsol, and then, with r²SCAN, the best at each charge that the defect held. A relaxation stops, often at its first step in the second functional, once it is predicted to gain under 4 meV more in the first or 8 meV in the second, and that gain is counted. One that runs out of steps may have up to 50 meV left. The size correction (after Kumagai and Oba) uses a static permittivity of 17 to 35 by axis.", "The band edges are HSE06's, by our DFT code, 3.7 eV apart. Aligned by the mean electrostatic potential, HSE06's valence-band top lies 0.85 eV below r²SCAN's, and its conduction-band bottom 0.46 eV above r²SCAN's, whose gap is 2.40 eV with the supercell's settings. These values leave out spin–orbit coupling, which narrows the ground state's gap by 0.11 eV. Unless it is said below, a deep level stays put while those edges move, so its depth changes by that edge's shift.", "Only the nearest neighbours are listed, so longer bonds may be left out.", "The remaining notes are on the crystal's structure and ground state.", "In our tests on compounds of Rh, Ir, Pd, Pt or Au with oxygen or a halogen, the gap in r²SCAN was typically 30 to 50% narrower than HSE06's, which may itself be too wide.", "With spin–orbit coupling a gap in r²SCAN is usually too narrow, so it needn't be nearer the real one than the gap without."], "caution": "Some of these results are doubtful; see the notes after them.", "values": {"stable_charges": null, "transition_levels": null}, "structure": {"cell": {"a": 5.786, "b": 13.403, "c": 13.134}, "sites": [["Ba", "8f", 0, 0.0306, 0.3593], ["Ba", "8f", 0, 0.2346, 0.1049], ["Pt", "4a", 0, 0, 0], ["Ti", "8f", 0, 0.1368, 0.8444], ["O", "8e", 0.25, 0.3767, 0.25], ["O", "8f", 0, 0.0352, 0.151], ["O", "8f", 0, 0.2302, 0.351], ["O", "16g", 0.2251, 0.1095, 0.9615]], "relaxed_in": "r²SCAN", "starting_structure": "a calculated one from the Materials Project"}, "ground_state": {"method": "r²SCAN", "program": "our DFT code", "energy_above_hull_meV_per_atom": 0, "magnetic_order": "none"}, "notes_on_the_results": {"notes": ["The defect's levels aren't settled, since at a charge of 0 a run didn't finish or didn't settle.", "The study goes on without counting those runs of the defect, so none of the numbers below is settled. That leaves no calculated state at a charge of 0, though one there may be stable. It may lie far lower, so any formation energy below may be far too high, and any charge beyond those that were calculated is a guess. As the Fermi level rises through the gap, the defect's charge goes from 0 to −1, then −2. (0/−1) isn't settled: at a charge of 0, a state that holds its hole may be missing. (−1/−2) lies 1.28 eV above the valence-band top and 2.42 eV below the conduction-band bottom. It isn't known whether the defect can turn positive.", "At a charge of −2, it has 6 O at 2.46 to 2.56 Å, where Pt had 6 O at 2.03 Å. At a charge of −1, with one unpaired electron and 84% of the atoms' spin on two O, it has 6 O at 2.35 to 2.50 Å, where Pt had 6 O at 2.03 Å.", "Formation energy, not settled: 4.46 eV with the Fermi level in mid-gap (6.81 eV or less at the valence-band top and 0.75 eV at the conduction-band bottom), under the conditions of growth that favour the defect most, with chemical potentials, counted from the elements at 0 K, of −4.61 eV for Ba and −1.01 eV for Pt, in equilibrium with O₂ gas at 1000 K and 1 bar, solid Ba₂TiO₄ from the Materials Project and solid Ba₄PtO₆ from the Materials Project. Under the conditions that favour it least, it costs 1.54 eV more.", "At a charge of −1 the defect can capture an electron from the conduction-band bottom, which frees 2.42 eV. Its luminescence isn't settled, since its levels aren't, so these numbers are only for information. The atoms then move, by 4.6 amu^½ Å in mass-weighted distance, and give 0.66 eV to phonons, so the emission peaks at 1.76 eV. Of that relaxation, 0.24 eV is the correction for the cell's size, mostly for the ions' polarisation beyond it. The motion and its forces are only those within the cell. By the forces that set off that motion, the phonons' mean energy is 57 meV, and so the Huang–Rhys factor is 12. That makes the band 0.46 eV wide at half its height in the cold, and 0.51 eV at 300 K. The two states' parabolas cross 1.2 eV up, which is the classical barrier to capture without light. Any error in HSE06's gap passes into these energies.", "At a charge of 0 at least one starting structure didn't settle, or rearranged the whole cell, and is left out.", "The remaining notes are on the crystal's structure and ground state.", "The ground state's band edges weren't searched for again with spin–orbit coupling, so its gap with that may be too wide."], "on_the_method": {"known_error": "This sort of defect wasn't checked systematically, but donors' levels deeper than 0.1 eV were 0.4 eV from measured ones on average, and anion vacancies' 0.6 eV; formation energies were 0.5 eV off for Schottky and Frenkel pairs, nearly all in halides, and a like calculation of neutral oxygen vacancies was 0.8 eV off."}}, "run_times": {"this_property": ["Our DFT code, HSE06 single point with band energies (34 atoms, 24 k-points, bands at 1 k-point): 3.3 min on 32 vCPUs (AMD EPYC).", "Our DFT code, r²SCAN single point with band energies (34 atoms, 75 k-points, bands at 4 k-points): 15 s on 16 vCPUs (AMD EPYC).", "Our DFT code, r²SCAN DFPT Γ-point phonons, permittivity and Born charges with their ground state (34 atoms, 30 k-points, further k-points of its own for the field's response): 3.3 min on 16 vCPUs (AMD EPYC).", "pydefect, finite-size charge corrections, 21 runs: 3 to 13 s each on 4 vCPUs, summing to 88 s.", "Its runs, timed or not, include those on the perfect crystal, and any on an element, but not those behind its hull of competing phases."]}}